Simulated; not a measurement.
{"formula": "Cs2MgCl4", "space_group": "Pnma", "property": "surface energy and band edges", "of": {"face": "(1 0 0)", "termination": "Cs, with half a plane of Cl at 0.20 Å and Cs at 1.57 Å beneath it as cut"}, "method": {"name": "r²SCAN+rVV10 on a slab, with HSE06 for the band edges that are marked so", "program": "dft", "known_error": "In our tests on ten faces, ionisation energies were on average 0.4 eV off in HSE06 and 0.8 in r²SCAN, and up to 1.1 and 1.7 too low (MgO), and seven faces' affinities 0.3 and 0.4 eV off on average, and up to 0.9 and 1.2; the surface energy is untested."}, "notes": ["The band edges are the crystal's own, and leave out the face's states in the gap.", "The cut isn't flat, but goes round some atoms.", "The cut breaks 18.9 Cs–Cl (3.43 to 4.00 Å) bonds per nm², for the two new faces together.", "The slab is bare and stoichiometric. A learned potential (PET-OMat) chose its cut and starting positions, from which r²SCAN+rVV10 relaxed it, with its middle held. A reconstruction may have been missed.", "The remaining notes are on the crystal's structure and ground state.", "A real form can lie above another if it is made at high pressure or temperature. DFT can also misrank two forms, as r²SCAN puts rutile above anatase, and hcp Co above bcc.", "The gap of a halide in r²SCAN+rVV10 is typically 25 to 35% too narrow, by our tests."], "caution": "The crystal's structure or ground state is in some doubt; see the notes after the results.", "structure": {"cell": {"a": 9.783, "b": 7.346, "c": 12.96}, "sites": [["Cs", "4c", 0.0234, 0.25, 0.1749], ["Cs", "4c", 0.3628, 0.25, 0.9046], ["Mg", "4c", 0.2673, 0.25, 0.5776], ["Cl", "4c", 0.0032, 0.25, 0.9015], ["Cl", "4c", 0.1881, 0.25, 0.4087], ["Cl", "8d", 0.1722, -0.0049, 0.6534]], "relaxed_in": "r²SCAN+rVV10", "starting_structure": "a measured one from the Crystallography Open Database", "slab": {"atoms": 84, "thickness_A": 29.3, "surface_cell": {"a": 7.35, "b": 12.96, "gamma": 90.0}}}, "values": {"surface_energy_J_per_m2": 0.26, "ionisation_energy_eV": 6.27, "electron_affinity_eV": 0.5, "ionisation_energy_hse06_eV": 6.86, "electron_affinity_hse06_eV": 0.35, "filled_surface_states_above_valence_top_eV": 0.22, "tensile_surface_stress_averaged_over_directions_N_per_m": 0.1, "outer_atoms_move_out_from_slab_middle_A": {"Cs": -0.02}}, "ground_state": {"method": "r²SCAN+rVV10", "program": "dft", "energy_above_hull_meV_per_atom": 30, "magnetic_order": "none"}, "notes_on_the_results": {"notes": ["Another cut of this face gives 0.29 J/m².", "The remaining notes are on the crystal's structure and ground state.", "Another structure of this formula, one built by analogy with a form of Cs₂CaCl₄, in space group I4/mmm, lies 28 meV per atom below the crystal."]}, "run_times": {"this_property": ["The learned potential PET-OMat, first guess at the structure, which DFT may not use (28 atoms): 15 s on 4 vCPUs (AMD EPYC).", "The learned potential PET-OMat, screening and relaxations of candidate slabs, 3 runs (at most 128 atoms): from 1.9 min (1 face) to 11 min (13 faces) on 16 vCPUs, summing to 17 min.", "r²SCAN+rVV10 relaxation in a fixed cell, 10 runs (cell with vacuum): from 27 s (56 atoms, 6 k-points, 5 steps) to 1.7 min (84 atoms, 6 k-points, 6 steps) on 16 vCPUs (AMD EPYC), summing to 8.1 min.", "r²SCAN+rVV10 single point, 15 runs: from 9 s (28 atoms, 24 k-points) to 54 s (84 atoms, 6 k-points, cell with vacuum) on 16 vCPUs, summing to 7.2 min.", "r²SCAN+rVV10 single point, 3 runs (28 atoms): from 21 s (18 k-points) to 36 s (4 k-points, cell with vacuum) on 4 vCPUs (AMD EPYC), summing to 80 s.", "r²SCAN+rVV10 single point with band energies, 5 runs (bands at 14 k-points, cell with vacuum): from 83 s (56 atoms, 9 k-points) to 3.0 min (84 atoms, 6 k-points) on 16 vCPUs, summing to 9.4 min.", "r²SCAN+rVV10 single point with band energies, 2 runs (28 atoms, bands at 1 k-point): 14 s (8 k-points) and 19 s (12 k-points) on 4 vCPUs (AMD EPYC).", "HSE06 single point with band energies (28 atoms, 8 k-points, bands at 2 k-points): 33 s on 32 vCPUs (AMD EPYC).", "HSE06 single point, 5 runs (cell with vacuum): from 42 s (28 atoms, 4 k-points) to 98 s (56 atoms, 2 k-points) on 16 vCPUs, summing to 5.9 min.", "Together these used 13 vCPU-hours.", "These runs were for 5 cuts of its faces together."]}}